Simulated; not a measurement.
{"formula": "AgPuBr4", "space_group": "C2/m", "property": "electric field gradients and quadrupole couplings", "method": {"name": "r²SCAN+rVV10", "program": "dft", "known_error": "In our tests on 74 crystals, none a known magnet or with a U, 83 quadrupole couplings lay typically 10% from the measured ones, but small ones can be far off, and in four salts with nearly degenerate d orbitals Fe's Mössbauer splittings were mostly 1.6 to 3 times too large."}, "notes": ["The gradients are for atoms at rest. Vzz is the tensor's principal value of largest size. A coupling is the size of eQVzz/h, for the isotope's tabulated quadrupole moment Q (Stone, IAEA, INDC(NDS)-0833, 2021). A site's number counts its element's sites in the structure's order.", "Spin–orbit coupling is left out, which can move the gradients at and beside Pu. In our tests it moved some heavy elements' by next to nothing, and Bi's in Bi₂Se₃ by over half.", "The gradients are those of the magnetic state, whose order, uneven filling of the orbitals or slight distortion can give a site a gradient or an asymmetry that the structure's symmetry forbids. Where it makes a site's atoms differ, the largest is given. An NQR line leaves out the hyperfine field of that order, which would split it.", "The remaining notes are on the crystal's structure and ground state.", "A partly filled 5f shell has several states in r²SCAN, and a calculation can end in one that is up to 0.1 eV per atom above the lowest, with another gap and another ranking of the magnetic orders.", "r²SCAN puts the filled 5f levels of plutonium too high and the empty ones too low, so the real gap may be much wider than r²SCAN's, as it was by 1.5 to 2 eV in our tests of three dioxides.", "With spin–orbit coupling a gap in r²SCAN+rVV10 is usually too narrow, so it needn't be nearer the real one than the gap without.", "r²SCAN+rVV10 can choose the wrong magnetic order, or give one to a crystal that really has none."], "caution": "Some of these results are doubtful; see the notes after them.", "structure": {"cell": {"a": 14.168, "b": 4.269, "c": 6.853, "beta": 116.26}, "sites": [["Ag", "2a", 0, 0, 0], ["Pu", "2d", 0, 0.5, 0.5], ["Br", "4i", 0.1335, 0, 0.4763], ["Br", "4i", 0.3764, 0, 0.0435]], "relaxed_in": "r²SCAN+rVV10", "starting_structure": "a calculated one from the Alexandria database"}, "values": {"sites": {"Ag": {"Vzz_1e21_V_per_m2": 4.36, "asymmetry": 0.44}, "Pu": {"Vzz_1e21_V_per_m2": null}, "Br1": {"Vzz_1e21_V_per_m2": -3.64, "asymmetry": 0.44, "Vzz_axis": "at 84° to its shortest bond (to Pu)", "isotope": "79Br", "quadrupole_coupling_size_MHz": 27.2, "highest_NQR_line_MHz": 14.0}, "Br2": {"Vzz_1e21_V_per_m2": -3.98, "asymmetry": 0.54, "Vzz_axis": "at 89° to its shortest bond (to Pu)", "isotope": "79Br", "quadrupole_coupling_size_MHz": 29.7, "highest_NQR_line_MHz": 15.6}}}, "ground_state": {"method": "r²SCAN+rVV10", "program": "dft", "energy_above_hull_meV_per_atom": 46, "magnetic_order": "antiferromagnetic"}, "notes_on_the_results": {"notes": ["In 10²¹ V/m², Vzz comes out as −20.4 (asymmetry 0.88) at Pu. That isn't given as a value, since the f shell may be partly filled, and this calculation can't be relied on for which of its orbitals are filled.", "By Löwdin's projections, Br1's p orbital along the axis of Vzz holds 1.80 electrons, and the two across it 1.75 each on average; Br2's p orbital along the axis of Vzz holds 1.82 electrons, and the two across it 1.78 each on average. These counts move charge from anions to cations, so they compare only between sites with like neighbours, and to about 0.03 electron. In our tests an imbalance of under 0.2 electron followed the gradient poorly.", "Where the asymmetry is near 1, Vzz's sign and axis say little.", "The remaining notes are on the crystal's structure and ground state.", "The ground state's moments on plutonium are the spins alone, without the orbital moments that spin–orbit coupling brings. The real moments on plutonium, and their order, may be quite different, or they may vanish."]}, "run_times": {"this_property": ["r²SCAN+rVV10 single point with electric field gradients (12 atoms, 96 k-points, spin-polarised): 3.7 min on 16 vCPUs (Intel Xeon).", "r²SCAN+rVV10 single point (12 atoms, 96 k-points, spin-polarised): 5.3 min on 16 vCPUs (Intel Xeon).", "Together these used 2.4 vCPU-hours."]}}